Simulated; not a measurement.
{"series": "the reactions of one O vacancy (at O221, a vacancy of O) in a stack of amorphous HfO₂ on amorphous In₃GaZn₂O₈, by the reagent", "what_changes": "the reagent", "about": "These values are gathered from the members' own records, and the series may have further members that aren't given here. A pair of members is compared in the methods that have both. The methods disagree on it if two put it in opposite orders, each by more than any stated margin, and it's otherwise too close to tell if one is within that margin. Signs are counted likewise. A percentage is null where the mean size is within the margin. Agreement between methods doesn't show that they're right.", "quantities": [{"quantity": "the barrier from the start, in eV", "methods_and_checks": ["Plane-wave PAW DFT, with waves that fade out about a cutoff of 510 eV and end at 561, the one k-point (¼, ¼, ¼) and 0.01 eV of Gaussian smearing. A learned potential proposed each route, and r²SCAN and HSE06 each relaxed its ends and its elastic band, unless a member's note says otherwise. The other hybrids are single points on HSE06's path, and the other functionals on r²SCAN's. Each member has its own lowest route, so the partner atoms can differ, as well as what the series changes. A route has a start and an end. Each is this route's own local minimum, with the reactants or the products side by side, and their lowest form can lie well under it. Against 10 measured activation energies of H₂'s reaction with dangling bonds and of the H's loss, with zero-point terms, HSE06 was 0.35 eV off on average (16% of their size). That missed our marks, but beat predicting no change between like cases. The others' mean misses were: HISS 0.36 eV (17%), r²SCAN 0.39 eV (18%). At the Si and Ge of a channel, its barriers counted from H₂ in the gas were on average 0.33 eV too low (21%), and its energies to free an H atom 0.48 eV too high (18%). Some of the measured barriers count from H₂ dissolved in the oxide, which could move that first error by 0.1 eV (6%) either way. Those are all in Si, SiGe, SiC or SiO₂, and no other material's, passivant's or step's energy was checked."], "members": [{"member": "H that leaves", "note": "The step is H in the O vacancy → the vacancy + H on a nearby anion, in a cell of charge +1. In HSE06 and r²SCAN an atom over 5 Å away moves by over 0.4 Å between the ends, so the energies may include a change in the stack itself. The two paths differ in whether In5–O195, In9–O218 and In27–O240 change, so some of the functionals' spread may come from that.", "HSE06": 2.64, "HISS": 2.86, "r²SCAN": 2.63}, {"member": "a proton that strips its H", "note": "The step is H in the O vacancy + H on a nearby anion → the vacancy + H₂, in a cell of charge +2. In r²SCAN another route's start, with the reactants placed otherwise, lies 0.55 eV under this one's, so the barrier from there is that much higher.", "HSE06": 0.56, "HISS": 0.66, "r²SCAN": 0.48}], "agreement": {"margin": 0.05, "all methods": {"on_each_member's_sign": {"agree": 2, "disagree": 0}, "on_each_pair's_order": {"agree": 1, "disagree": 0}}, "HISS against HSE06": {"on_each_member's_sign": {"agree": 2, "disagree": 0}, "on_each_pair's_order": {"agree": 1, "disagree": 0}, "mean_difference": 0.16, "mean_absolute_difference_as_percent_of_the_mean_size": 10.0, "mean_absolute_difference_in_changes_between_members_as_percent_of_their_mean_size": 5.8}, "r²SCAN against HSE06": {"on_each_member's_sign": {"agree": 2, "disagree": 0}, "on_each_pair's_order": {"agree": 1, "disagree": 0}, "mean_difference": -0.045, "mean_absolute_difference_as_percent_of_the_mean_size": 2.8, "mean_absolute_difference_in_changes_between_members_as_percent_of_their_mean_size": 3.4}}}]}